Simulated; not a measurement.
{"formula": "RbOH", "space_group": "Cmc2_1", "property": "orbital make-up of the electronic states", "method": {"name": "r²SCAN, with Löwdin's projections of the states", "program": "our DFT code", "known_error": "In our tests on 61 crystals, our DFT code and VASP agreed within 0.05 eV on a centre and 1 point on a share nine times in ten, but another choice of orbitals often changes a share by 10 to 60% of itself, and typically moves a centre by 0.1 eV, or by 0.3 for an early metal's d and 0.7 for a metal's p."}, "notes": ["Our DFT code projects the states on free atoms' orbitals, made orthogonal by Löwdin's method, and our own script averages over energy, so counts and shares are approximate.", "A shell's centre is the mean energy of the middle 80% of its filled states, over all its element's atoms, and its marks are the means around their 10% and 90% points. Its count includes its share of the bonds, so a formally empty shell has one too.", "What a shell has below the lowest energy that is counted, as in the 2s bands of N, O and F, is left out, so its count can be short.", "Energies are from the valence-band top, and states are counted down to −12 eV, or −17 for Rb 4p. A shell may have gaps between its marks, so its centre is a mean and needn't be a level. Weight in a distant band can pull a mark far out, and the centre too.", "The shares of the highest filled and the lowest empty state are means over any states that are degenerate with them. Those within 0.3 eV can differ, since a flatter band nearby can outweigh that state.", "These states are calculated without spin–orbit coupling, which would split Rb 4p.", "The remaining notes are on the crystal's structure and ground state.", "The gap in r²SCAN is typically 20 to 30% too narrow, by our tests."], "caution": "Some of these results are doubtful; see the notes after them.", "values": {"filled_shells": {"Rb 4p": {"electrons_per_atom": 6.0, "centre_eV": -9.46, "lower_mark_eV": -9.9, "upper_mark_eV": -9.2}, "O 2p": {"electrons_per_atom": 5.2, "centre_eV": -1.25, "lower_mark_eV": -4.1, "upper_mark_eV": -0.2}, "H 1s": {"electrons_per_atom": 0.3, "centre_eV": -4.09, "lower_mark_eV": -5.0, "upper_mark_eV": -3.9}}, "shares_within_0.3_eV_of_the_valence_band_top_percent": {"O 2p": 96, "the rest": 4}, "shares_within_0.3_eV_of_the_conduction_band_bottom_percent": {"O 2p": 2, "H 1s": 2, "the rest": 96}, "shares_of_the_highest_filled_state_percent": {"O 2p": 98, "the rest": 2}, "shares_of_the_lowest_empty_state_percent": {"H 1s": 2, "the rest": 98}}, "structure": {"cell": {"a": 4.121, "b": 10.845, "c": 4.217}, "sites": [["Rb", "4a", 0, 0.1381, 0], ["O", "4a", 0, 0.3995, 0.0232], ["H", "4a", 0, 0.4656, 0.8678]], "relaxed_in": "r²SCAN", "starting_structure": "a calculated one from the Materials Project"}, "ground_state": {"method": "r²SCAN", "program": "our DFT code", "energy_above_hull_meV_per_atom": 0, "magnetic_order": "none"}, "notes_on_the_results": {"notes": ["The highest energy at which Rb 4p holds most of the states is −9.06 eV, and the next band begins 4.70 eV above that.", "The rest of the states lies in shells that aren't named, such as most elements' outer s, or in no orbital, as between the atoms. At the conduction-band bottom it is so large that the named shells are a poor description. Most metals' empty p shells aren't projected on, so their neighbours' counts and shares take in part of that weight."]}, "run_times": {"this_property": ["Our DFT code, r²SCAN single point with density of states (6 atoms, 294 k-points, 2,925-point k-mesh for the density of states): 15 s on 16 vCPUs (Intel Xeon)."]}}